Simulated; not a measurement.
{"formula": "SrMg2In2", "space_group": "I4/mmm", "property": "relaxed structure and formation energy", "method": {"name": "r²SCAN", "program": "dft", "known_error": "On alloys and other crystals with few anions or none in our tests, it missed measured formation enthalpies by 0.05 eV per atom and volumes by 1.5% on average. Its competing phases and elements may have used any of our builds. Put on one zero, their energies agreed within 0.13 meV per atom in nine of ten, but about one magnetic run in fifty ended in another state."}, "notes": ["A learned potential took the relaxation's first steps, and DFT finished it. No distortion of lower symmetry was looked for, except any that an order of spins or orbitals brings, so the crystal may be unstable against one.", "The hull is built from a list of measured and predicted phases of these elements, in the same method. Most of those were relaxed by a learned potential and then loosely by DFT, which in a few left the potential's cell as it was.", "The states at the Fermi level are averaged over about 0.1 eV.", "The formation energy is relative to fcc Sr (ferromagnetic in r²SCAN, unlike the real metal; the moments lower that metal by about 8 meV per Sr atom), hcp Mg and tetragonal In.", "Our list of phases has no other structure of this formula, so none was compared.", "The relaxed crystal is itself among the listed phases, one from the Materials Project."], "structure": {"cell": {"a": 4.699, "c": 12.736}, "sites": [["Sr", "2a", 0, 0, 0], ["Mg", "4d", 0, 0.5, 0.25], ["In", "4e", 0, 0, 0.3888]], "relaxed_in": "r²SCAN", "before_relaxation": {"source": "a calculated one from the Materials Project", "space_group": "I4/mmm", "cell": {"a": 4.692, "c": 12.76}, "sites": [["Sr", "2a", 0, 0, 0], ["Mg", "4d", 0, 0.5, 0.25], ["In", "4e", 0, 0, 0.3893]]}}, "values": {"formation_energy_eV_per_atom": -0.381, "energy_above_hull_meV_per_atom": 0, "cohesive_energy_eV_per_atom": 2.38, "band_gap_eV": 0.0, "states_at_fermi_level_per_eV_per_atom": 0.53, "unenhanced_sommerfeld_coefficient_mJ_per_K2_per_mol_of_atoms": 1.26, "density_g_per_cm3": 4.32, "volume_Å3_per_atom": 28.12, "magnetic_order": "none", "dimensions_of_bonding": 3, "is_polar": false, "nearest_neighbours_Å": {"In–In": 2.83, "Mg–In": 2.94, "Sr–In": 3.61}, "neighbours": {"Sr": "8 In at 3.61 Å and 8 Mg at 3.96 Å", "Mg": "4 In at 2.94 Å, 4 Mg at 3.32 Å and 4 Sr at 3.96 Å [distorted cuboctahedron]", "In": "1 In at 2.83 Å, 4 Mg at 2.94 Å and 4 Sr at 3.61 Å"}, "lowest_mixture_of_other_formulas": [{"formula": "SrIn2", "space_group": "P6_3/mmc", "share_of_atoms": 0.6, "formation_energy_eV_per_atom": -0.621, "structure_is_from": "the Materials Project"}, {"formula": "Mg", "share_of_atoms": 0.4}], "energy_above_that_mixture_meV_per_atom": -9}, "notes_on_the_results": {"notes": ["No lower state came from starting with parallel or opposed spins."]}, "run_times": {"relaxation_and_ground_state": ["The learned potential PET-MAD, first guess at the structure, which DFT may not use (5 atoms): 8 s on 4 vCPUs (Intel Xeon).", "r²SCAN single point, 11 runs: from 5 s (5 atoms, 243 k-points, light settings) to 22 s (10 atoms, 128 k-points, spin-polarised, light settings) on 4 vCPUs, summing to 2.2 min.", "r²SCAN relaxation (5 atoms, 256 k-points, 4 steps): 12 s on 4 vCPUs (Intel Xeon).", "r²SCAN single point with band energies (5 atoms, 400 k-points, bands at 153 k-points): 11 s on 4 vCPUs (AMD EPYC).", "Together these used 11 vCPU-minutes."]}}